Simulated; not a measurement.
{"formula": "BiScO4", "space_group": "Cmmm", "property": "point defect", "of": {"defect": "interstitial H"}, "method": {"name": "HSE06 supercell at one k-point, with the atoms held where r²SCAN left them after a search in PBEsol, and corrected for its size", "program": "VASP 6.6.1, with our DFT code for the band gap and the permittivities, and pydefect 0.10.1 for the correction", "known_error": "Hydrogen's levels were 0.09 eV from measured ones on average in eight semiconductors."}, "notes": ["Charges from +1 to −1 were calculated, in a supercell of 72 atoms whose images lie 9.7 Å apart. There, at one mean-value k-point, away from Γ, VASP relaxed eleven defect structures with PBEsol, and then, with r²SCAN, the best at each charge that the defect held. A relaxation stops, often at its first step in the second functional, once it is predicted to gain under 4 meV more in the first or 8 meV in the second, and that gain is counted. One that runs out of steps may have up to 50 meV left. The size correction (after Kumagai and Oba) uses a static permittivity of 16.5 to 17.6 by axis.", "Only its likeliest places were calculated, so a lower one may have been missed. Only the nearest neighbours are listed, so longer bonds may be left out.", "A shallow level's depth isn't the hybrid's own, since the model takes its mass and permittivity from the study in r²SCAN."], "caution": "Some of these results are doubtful; see the notes after them.", "values": {"host_band_gap_eV": 1.75, "stable_charges": [1, 0], "transition_levels": [{"charges": "+1/0", "above_valence_band_eV": 1.74, "below_conduction_band_eV": 0.01, "kind": "shallow donor"}]}, "structure": {"cell": {"a": 6.735, "b": 6.992, "c": 3.282}, "sites": [["Bi", "2a", 0, 0, 0], ["Sc", "2c", 0.5, 0, 0.5], ["O", "4g", 0.3059, 0, 0], ["O", "4j", 0, 0.1952, 0.5]], "relaxed_in": "r²SCAN", "starting_structure": "a calculated one from the Alexandria database"}, "ground_state": {"method": "r²SCAN", "program": "our DFT code", "energy_above_hull_meV_per_atom": 22, "magnetic_order": "none"}, "notes_on_the_results": {"notes": ["VASP then ran HSE06 on two of the defect's structures and on the perfect cell, with the atoms held. Those are the states that were stable in r²SCAN or might become so, and the hybrid hasn't tested any other charge. The valence-band top is the perfect cell's highest level, moved by r²SCAN's step from its k-point to the true top, and the gap of 1.7 eV is HSE06's by our DFT code. These values leave out spin–orbit coupling, which widens the ground state's gap by 0.04 eV.", "As the Fermi level rises through the gap, the defect's charge goes from +1 to 0. (+1/0) is shallow: no deeper state of its electron was found, and a hydrogen-like model with a calculated band mass of 0.26 free-electron masses binds it by roughly 0.013 eV. No negative state was found to be stable in the gap.", "Counting from the valence-band top, the study from r²SCAN's energies, in the same gap, has (+1/0) shallow, about 0.013 eV from the conduction-band bottom by a hydrogen-like model.", "At a charge of +1, it has 1 O at 0.99 Å.", "In HSE06 some of the charge is in a band at a charge of 0, so that state is left out.", "These further numbers aren't settled. A state at a charge of 0 isn't counted, since some of the charge is in a band. If it is counted, then by HSE06's own states, at +1 and 0, (+1/0) lies 0.59 eV inside the conduction band. The energy of so spread an electron depends on the cell. At its one k-point, the perfect crystal's lowest empty level lies 0.81 eV above the conduction-band bottom, and the electron gains up to 0.14 eV by exchange with itself.", "The remaining notes are on the crystal's structure and ground state.", "At its size, the gap in r²SCAN is typically 20 to 40% too narrow, by our tests, and can be under half the real one."]}, "run_times": {"this_property": ["Our DFT code, r²SCAN single point (6 atoms, 128 k-points): 5 s on 4 vCPUs (AMD EPYC).", "Our DFT code, HSE06 single point with band energies (6 atoms, 216 k-points, bands at 1 k-point): 31 s on 16 vCPUs (AMD EPYC).", "Our DFT code, r²SCAN single point with band energies (6 atoms, 216 k-points, bands at 4 k-points): 6 s on 4 vCPUs (AMD EPYC).", "Our DFT code, r²SCAN DFPT Γ-point phonons, permittivity and Born charges with their ground state (6 atoms, 512 k-points, further k-points of its own for the field's response): 42 s on 16 vCPUs (AMD EPYC).", "pydefect, finite-size charge corrections, 18 runs: 2 to 4 s each on 4 vCPUs (AMD EPYC), summing to 40 s.", "Its runs, timed or not, include those on the perfect crystal, and the semilocal search for the defect's structures."]}}